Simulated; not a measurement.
{"formula": "UNi2In", "space_group": "Fm-3m", "property": "magnetic ground state among collinear orders", "method": {"name": "r²SCAN", "program": "dft", "known_error": "On compounds of Ce, Yb and the actinides in our tests, it told rightly whether a magnet has a net moment or is an antiferromagnet in 29 of 41, and gave moments to 30 of 43 that have no magnetic order."}, "notes": ["The moments are spins alone, and a site's is that within a sphere whose radius is about 0.4 of its atom's shortest bond.", "The values with spin–orbit coupling rest on a further run, with no atom moved and the spins started along c. All the others leave it out.", "A partly filled 5f shell has several states in r²SCAN, and a calculation can end in one that is up to 0.1 eV per atom above the lowest, with another gap and another ranking of the magnetic orders. In our tests, r²SCAN's volumes for metals with moments on uranium ran from 4% too small to 7% too large.", "The moments on uranium are the spins alone, without the orbital moment, which opposes the spin and is usually as large or larger. The real moments on uranium, and their order, may be quite different, and in many such metals they vanish.", "The fillings of the 5f orbitals in these states weren't compared, so some of the difference between them may not be a coupling of the spins.", "DFT can miss strong correlation in the 5f bands of uranium, so the real states at the Fermi level may be quite different.", "r²SCAN can give a metal moments that are too large, or that the real one lacks, and can choose the wrong order."], "caution": "Some of these results are doubtful; see the notes after them.", "structure": {"cell": {"a": 6.492}, "sites": [["U", "4a", 0, 0, 0], ["Ni", "8c", 0.25, 0.25, 0.25], ["In", "4b", 0.5, 0.5, 0.5]], "relaxed_in": "r²SCAN", "starting_structure": "a calculated one from the Materials Project"}, "values": {"magnetic_order": "antiferromagnetic", "kind_of_order_is_decided_in_this_method": true, "net_moment_μB_per_formula_unit": 0.0, "site_moments_μB": {"U": [1.93, -1.93]}, "with_spin_orbit": {"sizes_of_spin_moments_μB": {"U": 1.69}}, "without_it_on_the_same_k_points": {"sizes_of_spin_moments_μB": {"U": 1.93}}, "list_of_orders_from_another_structure_or_filling": [{"order": "the ground state's order (spins opposed in 2/3 of the U–U pairs at 4.58 Å and none at 6.48 Å)", "energy_meV_per_magnetic_atom": -67}, {"order": "spins opposed in 2/3 of the U–U pairs at 4.58 Å and 1/3 at 6.48 Å", "energy_meV_per_magnetic_atom": -29}, {"order": "spins opposed in half of the U–U pairs at 4.58 Å and all at 6.48 Å", "energy_meV_per_magnetic_atom": -27}, {"order": "parallel spins on U with Ni opposed", "energy_meV_per_magnetic_atom": 0}]}, "ground_state": {"method": "r²SCAN", "program": "dft", "energy_above_hull_meV_per_atom": 103}, "notes_on_the_results": {"notes": ["By their coarse meshes of k-points, the list's energies can be several meV off.", "The runs in the list of orders had another structure, spin state or filling of the orbitals than the ground state, so their energies don't measure the coupling of its spins.", "Spins are opposed in 2/3 of the U–U pairs at 4.59 Å and in none at 6.49 Å. The spins form alternating (100) layers, 3.2 Å apart.", "This is the lowest state found from five collinear starts. The list's distances and energies, per U, are from rougher runs with fewer k-points, on the structure to which parallel spins first relaxed. With the two compared states relaxed and with the full k-points, this state lies 31 meV per U below parallel spins. The list leaves out the state without moments, which lies at +328.", "Parallel spins gain 39 meV per U by a distortion that changes the crystal's symmetry, to which an opposed order led, and the comparison allows for that. Much of that gain may come from another filling of the f orbitals, and not from the atoms' moves.", "In its magnetic order, a distortion strains the crystal by up to 1.0%, which is averaged out in the structure that is given."]}}